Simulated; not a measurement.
{"formula": "Mg2Ge", "space_group": "P4/nmm", "property": "Bader charges", "method": {"name": "r²SCAN, with Bader's analysis of the density", "program": "our DFT code", "known_error": "In our tests on over 100 crystals, our DFT code's and VASP's mean charges of an element differed by 0.01 e in the median, and by about 0.3 e at most, in perchlorates, where our DFT code's match a calculation with all the electrons."}, "notes": ["A Bader charge is not an oxidation state: in a salt it's usually smaller, and in an alloy it also counts how the atoms share the space.", "Our own script averages the atoms' charges, and gives any maximum of the density on a bond between two like atoms of a non-metal or metalloid to those atoms.", "Electrons between the atoms, as in an electride, count as an atom's unless the density has a maximum there."], "values": {"mean_charges_e": {"Mg": 1.52, "Ge": -3.05}, "mean_basin_volumes_Å3": {"Mg": 7.2, "Ge": 46.5}}, "structure": {"origin_choice": 2, "cell": {"a": 4.199, "c": 6.917}, "sites": [["Mg", "2a", 0.75, 0.25, 0], ["Mg", "2c", 0.25, 0.25, 0.3577], ["Ge", "2c", 0.25, 0.25, 0.7445]], "relaxed_in": "r²SCAN", "starting_structure": "a calculated one from the Alexandria database"}, "ground_state": {"method": "r²SCAN", "program": "our DFT code", "energy_above_hull_meV_per_atom": 129, "magnetic_order": "none"}, "notes_on_the_results": {"notes": ["The remaining notes are on the crystal's structure and ground state.", "The crystal lies 129 meV per atom above another structure of this formula, a measured one (COD 9009014) in space group Fm-3m."]}, "run_times": {"this_property": ["Our DFT code, r²SCAN single point with Bader charges (6 atoms, 720 k-points): 13 s on 4 vCPUs (AMD EPYC)."]}}